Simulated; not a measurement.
{"formula": "CaRhPN", "space_group": "P4/nmm", "property": "optical response and colour of a metal", "method": {"name": "r²SCAN", "program": "dft", "known_error": "In our tests on 21 metals, its reflectance near 633 nm missed the measured one by 4 percentage points in the median, but by 19 to 28 in copper, TiN and AuAl₂, and in an earlier test by 38 in VN."}, "notes": ["The spectrum is that of independent particles, without local fields or spin–orbit coupling. The free electrons' damping isn't calculated, but taken as 0.1 eV. The transitions between bands are smeared by 0.1 eV, and their lifetimes, which would smooth peaks and dips, are left out.", "A reflectance is a flat surface's at normal incidence, and the colour is that of its mirror reflection in daylight. They and ε are means over polarisations. The film is free-standing and has that mean ε, and the sunlight is AM1.5G. The sphere is far smaller than the wavelength, and a value for a range is a mean over photon energy. The dip is the lowest clear local minimum from 390 to 750 nm, and its place is only rough.", "The lowest plasmon is taken as the first energy at which ε₁ rises through zero with an ε₂ under 2, or under 5 if that zero is sharp. The strongest peak of energy loss can lie far higher. Over 8 eV ε₁ often grazes zero, so the plasmon can be many eV wide, and another zero could have counted. Its energy hasn't been tested against measurement."], "values": {"unscreened_plasma_energy_of_free_electrons_eV": 3.22, "least_unscreened_plasma_energy_over_polarisations_eV": 2.65, "polarisation_of_plasmon_and_onset": "across c", "lowest_plasmon_eV": 17.86, "interband_onset_eV": null, "reflectance_percent": {"450 nm": 27, "550 nm": 25, "633 nm": 20, "650 nm": 21}, "permittivity_at_633_nm": {"ε1": 5.2, "ε2": 2.7}, "dip_in_reflectance": {"wavelength_nm": 630, "reflectance_percent": 20}, "interband_ε2": {"0.5 eV": 2.4, "0.75 eV": 4.9, "1 eV": 6.0, "1.25 eV": 5.6, "1.5 eV": 5.0, "2 eV": 2.4, "3 eV": 5.5, "5 eV": 7.4}, "colour_CIELAB": {"L*": 57, "a*": -6, "b*": -4, "C*": 7}, "sunlight_absorbed_by_an_opaque_piece_percent": 68, "daylight_through_a_10_nm_film_percent": 64, "width_of_hyperbolic_range_eV": 0.0, "absorption_of_a_small_sphere_in_water_um2_per_um3": {"400 to 700 nm": 9.8, "700 to 1350 nm": 11}, "mean_interband_ε2_from_800_to_2500_nm": 5.1}, "structure": {"origin_choice": 2, "cell": {"a": 3.84, "c": 8.089}, "sites": [["Ca", "2c", 0.25, 0.25, 0.3495], ["Rh", "2a", 0.75, 0.25, 0], ["P", "2c", 0.25, 0.25, 0.8377], ["N", "2c", 0.25, 0.25, 0.6375]], "relaxed_in": "r²SCAN", "starting_structure": "a guess, made by putting other elements into another crystal's structure, and relaxing or resizing it with learned potentials"}, "ground_state": {"method": "r²SCAN", "program": "dft", "energy_above_hull_meV_per_atom": 0, "magnetic_order": "none"}, "notes_on_the_results": {"notes": ["The free electrons' plasma energy is 3.22 eV (3.5 across c and 2.7 along c). The plasmon is given for light polarised across c, where the crystal conducts best. That polarisation's ε₁ first rises through zero at 1.16 eV, but with an ε₂ of 7.5 that is too damped to count as a plasmon. The lowest zero that is sharp, or has little loss, is the plasmon at 17.86 eV. By axis, the lowest plasmons are: none under 8 eV (a zero at 1.16 eV is too damped) across c and 0.74 eV along c.", "Up to 8 eV, the mean ε₂ of the transitions between bands has local peaks of 6.1 at 1.1 eV and 9.0 at 4.2 eV. For light polarised across c, the ε₂ of the transitions between bands is already over 1 at 0.3 eV, the lowest energy that is looked at, so no onset is given. A clear window, in which it stays under 1 just above the plasmon, is looked for only where the plasmon lies under 5 eV.", "At 633 nm, depending on the polarisation, it reflects 16% across c and 26% along c, a contrast of 10 points.", "Between 0.5 and 5 eV, a small sphere of it in water absorbs with its most prominent peak at 1.80 eV, where its cross-section for each volume is 14 μm² per μm³ and ε is 1.6 + 5.1i for the polarisation that absorbs most. By 5 eV that cross-section has risen further, to 47. The sphere's plasmon needs ε₁ near −3.5 and a small ε₂.", "From 0.74 eV to 1.16 eV, ε₁ is negative for one polarisation and positive for another, and that is the widest of several such stretches. But to count as hyperbolic it has to be larger in size than ε₂ in both, and no such range is 0.05 eV wide. Within that stretch it comes nearest at 0.78 eV, where ε is −7.6 + 9.6i across c and 1.6 + 2.1i along c."]}, "run_times": {"this_property": ["r²SCAN single point with independent-particle optics (8 atoms, 486 k-points, 95 bands, k·p interpolation between the k-points): 35 s on 4 vCPUs (AMD EPYC)."]}}